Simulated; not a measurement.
{"formula": "Cs4RbCl5", "space_group": "Immm", "property": "effective masses", "method": {"name": "r²SCAN+rVV10 without spin–orbit coupling or phonons, as the bare bands' conductivity masses, averaged over each edge's carriers at 300 K", "program": "The DFT code and BoltzTraP2 26.3.1", "known_error": "We have no test on bands as narrow as its holes', whose masses depend strongly on the functional, and whose real carriers often hop as small polarons, while in our tests the electrons' masses of 12 semiconductors were 8% off HSE06's."}, "notes": ["A carrier's mass is the harmonic mean over directions.", "The distance to the next band is the least at one k-point, among the states within 0.1 eV of the edge.", "Coordinates of k are in the reciprocal axes of the conventional cell.", "The remaining notes are on the crystal's structure and ground state.", "The gap of a halide in r²SCAN+rVV10 is typically 25 to 35% too narrow, by our tests."], "values": {"electron_mass_mₑ": 0.43, "electron_masses_by_direction_mₑ": {"along a": 0.42, "along b": 0.42, "along c": 0.43}, "electron_density_of_states_mass_mₑ": 0.42, "effective_density_of_conduction_states_at_300_K_per_cm3": 6.8e+18, "conduction_bottom_at": "Γ", "distance_to_the_next_conduction_band_eV": 0.49, "hole_mass_mₑ": 6.1, "hole_masses_by_direction_mₑ": {"along b": 2.5, "along a": 17, "along c": 25}, "hole_density_of_states_mass_mₑ": 21, "effective_density_of_valence_states_at_300_K_per_cm3": 2.5e+21, "valence_top_at": "zone-boundary point k = (0, 0, 1)", "distance_to_the_next_valence_band_eV": 0.0}, "structure": {"cell": {"a": 4.826, "b": 6.858, "c": 24.282}, "sites": [["Cs", "4i", 0, 0, 0.1962], ["Cs", "4i", 0, 0, 0.4002], ["Rb", "2a", 0, 0, 0], ["Cl", "2d", 0.5, 0, 0.5], ["Cl", "4j", 0.5, 0, 0.0928], ["Cl", "4j", 0.5, 0, 0.2977]], "relaxed_in": "r²SCAN+rVV10", "starting_structure": "a calculated one from the Alexandria database"}, "ground_state": {"method": "r²SCAN+rVV10", "program": "dft", "energy_above_hull_meV_per_atom": 36, "magnetic_order": "none"}, "notes_on_the_results": {"notes": ["The valence band comes within 0.02 eV of its top at Γ too.", "The interpolation failed our checks on a uniform k-mesh of 200 points, so these masses are from one of 392, with any finer points near the band edges."]}, "run_times": {"this_property": ["r²SCAN+rVV10 single point with band energies, 11 runs (10 atoms, 25 k-points): from 4 s (bands at 40 k-points) to 67 s (bands at 741 k-points) on 16 vCPUs, summing to 3.0 min.", "r²SCAN+rVV10 single point with band energies (10 atoms, 25 k-points, bands at 1 k-point): 12 s on 4 vCPUs (Intel Xeon).", "BoltzTraP2, band interpolation and Boltzmann transport (10 atoms, 16 bands, 447 irreducible k-points): 9 s on 4 vCPUs (AMD EPYC).", "BoltzTraP2, band interpolation and Boltzmann transport (10 atoms, 16 bands, 1,994 irreducible k-points): 71 s on 32 vCPUs (AMD EPYC).", "Together these used 87 vCPU-minutes."]}}